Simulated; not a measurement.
{"formula": "Mg12Pd6Ga", "space_group": "R-3", "property": "optical response and colour of a metal", "method": {"name": "r²SCAN", "program": "dft", "known_error": "In our tests on 21 metals, its reflectance near 633 nm missed the measured one by 4 percentage points in the median, but by 19 to 28 in copper, TiN and AuAl₂, and in an earlier test by 38 in VN."}, "notes": ["The spectrum is that of independent particles, without local fields or spin–orbit coupling. The free electrons' damping isn't calculated, but taken as 0.1 eV. The transitions between bands are smeared by 0.1 eV, and their lifetimes, which would smooth peaks and dips, are left out.", "A reflectance is a flat surface's at normal incidence, and the colour is that of its mirror reflection in daylight. They and ε are means over polarisations. The film is free-standing and has that mean ε, and the sunlight is AM1.5G. The sphere is far smaller than the wavelength, and a value for a range is a mean over photon energy.", "The lowest plasmon is taken as the first energy at which ε₁ rises through zero with an ε₂ under 2, or under 5 if that zero is sharp. The strongest peak of energy loss can lie far higher. Over 8 eV ε₁ often grazes zero, so the plasmon can be many eV wide, and another zero could have counted. Its energy hasn't been tested against measurement."], "values": {"unscreened_plasma_energy_of_free_electrons_eV": 4.62, "least_unscreened_plasma_energy_over_polarisations_eV": 4.5, "polarisation_of_plasmon_and_onset": "none, as they are those of the mean ε", "lowest_plasmon_eV": 10.83, "interband_onset_eV": null, "reflectance_percent": {"450 nm": 61, "550 nm": 68, "633 nm": 72, "650 nm": 73}, "permittivity_at_633_nm": {"ε1": -13, "ε2": 12}, "interband_ε2": {"0.5 eV": 145, "0.75 eV": 66, "1 eV": 38, "1.25 eV": 23, "1.5 eV": 15, "2 eV": 11, "3 eV": 7.4, "5 eV": 3.2}, "plasmonic_quality_−ε1/ε2_at_633_nm": 1.1, "colour_CIELAB": {"L*": 86, "a*": 2, "b*": 6, "C*": 6}, "sunlight_absorbed_by_an_opaque_piece_percent": 25, "daylight_through_a_10_nm_film_percent": 35, "width_of_hyperbolic_range_eV": 0.0, "absorption_of_a_small_sphere_in_water_um2_per_um3": {"400 to 700 nm": 23, "700 to 1350 nm": 3.0}, "mean_interband_ε2_from_800_to_2500_nm": 48}, "structure": {"cell": {"a": 9.796, "c": 12.284}, "sites": [["Mg", "18f", 0.0278, 0.1921, 0.8247], ["Mg", "18f", 0.0536, 0.8353, 0.4105], ["Pd", "18f", 0.0261, 0.4301, 0.7102], ["Ga", "3a", 0, 0, 0]], "relaxed_in": "r²SCAN", "starting_structure": "a calculated one from the Alexandria database"}, "ground_state": {"method": "r²SCAN", "program": "dft", "energy_above_hull_meV_per_atom": 76, "magnetic_order": "none"}, "notes_on_the_results": {"notes": ["The free electrons' plasma energy is 4.62 eV (4.7 across c and 4.5 along c). With the transitions between bands, the lowest plasmon lies at 10.83 eV, where the mean ε₁ rises through zero and ε₂, with the free electrons' part, is 1.2.", "The mean ε₂ of the transitions between bands is already over 1 at 0.3 eV, the lowest energy that is looked at, so no onset is given. A clear window, in which it stays under 1 just above the plasmon, is looked for only where the plasmon lies under 5 eV.", "At 633 nm, depending on the polarisation, it reflects 70% across c and 78% along c, a contrast of 8 points.", "The absorption of a small sphere of it in water has no strong, clear peak between 0.5 and 5 eV, but rises to 151 μm² per μm³ by 5 eV. The sphere's plasmon needs ε₁ near −3.5 and a small ε₂."]}, "run_times": {"this_property": ["r²SCAN single point with independent-particle optics (19 atoms, 196 k-points, 98-point k-mesh for the optics, 254 bands, k·p interpolation between the k-points): 1.7 min on 16 vCPUs (Intel Xeon)."]}}